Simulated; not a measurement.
{"formula": "Ba(N3)2", "space_group": "P2_1/m", "property": "large polarons", "method": {"name": "r²SCAN, by Fröhlich's model and Feynman's solution of it, from the band masses, the Born charges and the vibrations at Γ", "program": "dft", "known_error": "In our tests on six simple semiconductors and halides, the electrons' coupling lay within 20% of the value that follows from measurements in five (listed by Devreese, arXiv:cond-mat/0004497) and was half of it in CuCl (whose measured phonon we took from memory), and holes, edges of d or f bands and compounds of Pb, Bi or Po weren't tested."}, "notes": ["Masses are in electron masses, at the polar phonons' energy from each band edge, and α is the Fröhlich coupling. The model leaves out short-range forces, which can trap a carrier whatever its α.", "Here k is in the reciprocal vectors of the cell that is given.", "The remaining notes are on the crystal's structure and ground state.", "r²SCAN makes azides too stable beside N₂. So an azide can seem stable though the real one would release energy by giving off N₂.", "The gap in r²SCAN is typically 20 to 30% too narrow, by our tests."], "structure": {"cell": {"a": 5.451, "b": 4.389, "c": 9.632, "beta": 99.26}, "sites": [["Ba", "2e", 0.1723, 0.25, 0.2174], ["N", "2e", 0.1384, 0.25, 0.9033], ["N", "2e", 0.3506, 0.25, 0.8923], ["N", "2e", 0.5613, 0.25, 0.8838], ["N", "2e", 0.709, 0.25, 0.3342], ["N", "2e", 0.7423, 0.25, 0.4576], ["N", "2e", 0.7752, 0.25, 0.5813]], "relaxed_in": "r²SCAN", "starting_structure": "a measured one from the Crystallography Open Database"}, "values": {"electron_frohlich_coupling": 5.26, "electron_polaron_binding_meV": 175, "electron_polaron_mass_m_e": null, "hole_frohlich_coupling": 9.72, "hole_polaron_binding_meV": null, "hole_polaron_mass_m_e": null, "mean_longitudinal_polar_phonon_meV": 31}, "ground_state": {"method": "r²SCAN", "program": "dft", "energy_above_hull_meV_per_atom": 65, "magnetic_order": "none"}, "notes_on_the_results": {"notes": ["ε∞ is 2.93 and ε₀ is 6.93, and 1/ε∞ − 1/ε₀, as a mean over directions, is 0.198. The longitudinal polar modes that screen most lie between 20 and 29 meV.", "Electrons, at Γ: the conductivity mass is 1.3, and α uses ⟨√m⟩² = 1.5. Summed over the polar modes, α is 5.26, and with a mean phonon of 31 meV the length √(ħ/2mω) is 9.2 Å. The polaron is bound by 175 meV, and its mass is 7.8. With the band's anisotropy, the coupling adds to the polaron's mass, to first order, as α = 6.28 would in a round band. By direction and band, the masses run from about 0.70 to 6.8 or more, so one mass stands for them only roughly. The polaron's mass counts as no value, since at so strong a coupling it rises steeply with any error in α, and the carrier may trap itself.", "Holes, at Γ: the conductivity mass is 3.9, and α uses ⟨√m⟩² = 4.9. Summed over the polar modes, α is 9.72, and with a mean phonon of 31 meV the length √(ħ/2mω) is 5.1 Å. The polaron is bound by 395 meV, and its mass is 710. With the band's anisotropy, the coupling adds to the polaron's mass, to first order, as α = 13.52 would in a round band. By direction and band, the masses run from about 1.4 to 35 or more, so one mass stands for them only roughly. The polaron's binding and mass count as no value, since so strongly coupled a carrier may well trap itself and hop, which a large polaron's model doesn't describe. Another valley at the zone-boundary point k = (0.5, 0, 0), 0.13 eV further from the gap, is left out.", "Each band within 0.12 eV of an edge is calculated out to 0.4 Å⁻¹ from it, and interpolated smoothly between the calculated directions. The conductivity mass is from the carriers' mean squared speed in those bands, by Boltzmann's weights. Their kT is set to two fifths of the phonons' energy, so that a parabolic band's current would be carried at that energy.", "For the coupling and the range of masses, a band is taken as a parabola in each direction, which understates α and the polaron's mass where it flattens further out. Where it doesn't reach the phonons' energy, the parabola is fitted where it comes nearest to that, and is rough. In the coupling, a split-off band counts by its Boltzmann factor at 300 K, or is left out if it's over 0.04 eV away and flat in some direction. A polaron's mass is the conductivity mass times the factor that Feynman's whole solution gives for the ellipsoid that best fits its band."]}, "run_times": {"this_property": ["r²SCAN DFPT Γ-point phonons, permittivity and Born charges with their ground state (14 atoms, 48 k-points, further k-points of its own for the field's response): 17 s on 16 vCPUs (AMD EPYC).", "r²SCAN single point with band energies (14 atoms, 48 k-points, bands at 105 k-points): 11 s on 16 vCPUs (AMD EPYC).", "r²SCAN single point with band energies, 3 runs (14 atoms, 48 k-points, bands at 5 k-points): 8 to 9 s each on 4 vCPUs (AMD EPYC), summing to 26 s.", "Together these used 9.2 vCPU-minutes."]}}